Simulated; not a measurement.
{"conductor": "Ir (fcc)", "boundary": "Σ11 (113)[1-10] symmetric tilt boundary", "disorientation_deg": 50.5, "guest": "Si", "series": ["The resistance that guests add to the Σ11 (113)[1-10] symmetric tilt boundary of Ir (fcc)", "The resistance that Si adds to conductors' grain boundaries"], "method": "Landauer transmission at zero bias between two semi-infinite perfect crystals, from plane-wave PAW DFT in our DFT code, in r²SCAN, PBEsol, LAK (the meta-GGA of Lebeda, Aschebrock and Kümmel) and PBEsol+SOC (with spin–orbit coupling), all on one structure. The junction's potential comes from a slab of 43 atoms, with about 15 Å or more of each crystal, k-points that span 38 Å or more, a Gaussian smearing of 0.1 eV and no search for lower electronic states. Each crystal's potential comes from a bulk run of its own. The plane waves fade out smoothly around 570 eV in r²SCAN, 330 eV in PBEsol, 570 eV in LAK and 330 eV in PBEsol+SOC. The conductance per area, G, is averaged over the electrons' energies at 300 K, with the atoms at rest, and is summed over 1,544 inequivalent k-points in r²SCAN, which the program refined. With G₁ and G₂ the perfect crystals' ballistic conductances, the specific resistance is 1/G − (1/G₁ + 1/G₂)/2, a formula that takes the arriving electrons' directions to be randomised. 1 fΩ m² is 10⁻¹⁵ Ω m². Those sizes and methods are of the cell with 8.16 guests per nm². The clean boundary has the same cutoffs, in its own repeat.", "structure_found_by": "The clean boundary is flat, ordered and at 0 K. 2,755 trials on interatomic potentials, ranked by the learned potential PET-MAD, proposed its forms. r²SCAN relaxed the best in a periodic bicrystal, whose boundaries are about 13 Å apart, and this is the lowest that ended soundly, or the simplest that ties with it. It was then set between two perfect crystals at r²SCAN's lattice, which were held at the offset of that bicrystal's grains, and r²SCAN relaxed the 20 Å between them again, in a slab with about 7 Å or more of each. At 1.17 guests per nm², a learned potential proposed the guest's sites, r²SCAN relaxed 5 of them, and the lowest sound one was taken. Each denser cell starts from that site in a smaller repeat, with no new search, so it needn't be the lowest form at its coverage, and whether it would form wasn't calculated. Every cell was relaxed as a bicrystal with guests at one of its two boundaries, whose grains could part and slide, and then between perfect crystals as the clean one was. The guests are an ordered array, and not a random one. The dilute guest had no moment over 0.1 μB, so no cell has spin.", "tests": "On 15 ordered grain boundaries in 11 conductors, 25 Å of each crystal in the slab changed the resistance by at most 0.5%. Relaxing a region about 10 Å thicker around each of those boundaries changed its resistance by at most 2%. As a second code, SIESTA with TBtrans repeated 200 of our smaller ordered boundaries in PBEsol, on the same structures and by the same formula. Of those, 95 had a guest, and 183 were drawn at random. It gave no result on 2 more. Our DFT code's whole resistance differed from SIESTA's by a median 1.3%, and by at most 20%. In seven null tests, in which the guest was the host's own atom in a shaken supercell, the resistance came within 1.5% of the clean boundary's, and our margin for a real change is twice that. Without the refined run, what the guests add in the main method moved by a median 0.2% of the clean boundary's resistance, and by at most 3%, in 51 cells of 19 cases. A null test at copper's coherent twin was then 3.6% off, so without that run the margin is 7% at a boundary that reflects under a tenth.", "lab_check": "We found no usable measurement of what a known amount of an impurity adds to a boundary's resistance. On elemental metals' clean boundaries this method missed its lab check, as in earlier studies, since real polycrystals resisted up to several times as much.", "the_dilute_site": {"about": "In r²SCAN, PBEsol and RPBE, on r²SCAN's structures, scaled to each method's lattice, at a fixed length and at 0 K. A negative energy favours the boundary over the guest's lowest site in the bulk. In 20 tests, twice the area moved such an energy by about 0.04 eV on average (3 to 6% of the mean size), and by 0.2 eV at most. The lab check above isn't of these energies.", "sort": "in place of Ir", "distance_from_the_boundary's_plane_A": 1.31, "segregation_energy_eV": {"r²SCAN": -0.54, "PBEsol": -0.54, "RPBE": -0.52}}, "by_coverage": [{"guests_per_nm2": 1.17, "guests'_spacing_along_their_rows_and_between_those_A": [9.0, 9.5], "doubts": ["Some of these results are doubtful; see the notes after them."], "results": {"r²SCAN": {"specific_resistance_fOhm_m2": 0.359, "conductance_per_fOhm_m2": 1.177, "perfect_crystal's_ballistic_conductance_per_fOhm_m2": 2.04, "percent_of_channels_reflected": 42.2, "program's_estimate_of_the_k_sum's_error_in_the_conductance_percent": 0.9}, "PBEsol": {"specific_resistance_fOhm_m2": 0.352, "conductance_per_fOhm_m2": 1.191, "perfect_crystal's_ballistic_conductance_per_fOhm_m2": 2.05, "percent_of_channels_reflected": 41.9, "program's_estimate_of_the_k_sum's_error_in_the_conductance_percent": 0.8}, "LAK": {"specific_resistance_fOhm_m2": 0.375, "conductance_per_fOhm_m2": 1.144, "perfect_crystal's_ballistic_conductance_per_fOhm_m2": 2.0, "percent_of_channels_reflected": 42.9, "program's_estimate_of_the_k_sum's_error_in_the_conductance_percent": 0.9}, "PBEsol+SOC": {"specific_resistance_fOhm_m2": 0.4, "conductance_per_fOhm_m2": 1.092, "perfect_crystal's_ballistic_conductance_per_fOhm_m2": 1.94, "percent_of_channels_reflected": 43.7, "program's_estimate_of_the_k_sum's_error_in_the_conductance_percent": 1.0}}, "clean_boundary's_specific_resistance_fOhm_m2": {"r²SCAN": 0.284, "PBEsol": 0.279, "LAK": 0.298, "PBEsol+SOC": 0.328}, "added_resistance_fOhm_m2": {"r²SCAN": 0.074, "PBEsol": 0.074, "LAK": 0.077, "PBEsol+SOC": 0.072}, "added_as_percent_of_the_clean": {"r²SCAN": 26, "PBEsol": 26, "LAK": 26, "PBEsol+SOC": 22}, "agreement": "All 4 methods with a value have it raise the resistance, by 22% to 26%.", "in_r²SCAN": {"guest's_neighbours_within_1.25_times_its_shortest_bonds_A": {"Ir": [2.44, 2.62, 2.62, 2.63, 2.63, 2.63, 2.72, 2.72, 2.78, 2.78, 2.85]}, "widening_over_the_clean_boundary_A": -0.02, "grains'_slide_from_the_start_A": 0.01, "largest_change_in_a_distance_under_3.5_A_from_the_start_A": 0.01, "guest's_Bader_charge_e": 1.15}, "notes_on_the_results": {"doubts": ["In r²SCAN and PBEsol and LAK and PBEsol+SOC this cell or the clean one lacks the second, refined self-consistent run, so their difference is less sure."]}}, {"guests_per_nm2": 2.72, "guests'_spacing_along_their_rows_and_between_those_A": [6.1, 6.0], "doubts": ["Some of these results are doubtful; see the notes after them."], "results": {"r²SCAN": {"specific_resistance_fOhm_m2": 0.473, "conductance_per_fOhm_m2": 1.038, "perfect_crystal's_ballistic_conductance_per_fOhm_m2": 2.04, "percent_of_channels_reflected": 49.1, "program's_estimate_of_the_k_sum's_error_in_the_conductance_percent": 0.8}, "PBEsol": {"specific_resistance_fOhm_m2": 0.465, "conductance_per_fOhm_m2": 1.05, "perfect_crystal's_ballistic_conductance_per_fOhm_m2": 2.05, "percent_of_channels_reflected": 48.8, "program's_estimate_of_the_k_sum's_error_in_the_conductance_percent": 0.9}, "LAK": {"specific_resistance_fOhm_m2": 0.493, "conductance_per_fOhm_m2": 1.009, "perfect_crystal's_ballistic_conductance_per_fOhm_m2": 2.01, "percent_of_channels_reflected": 49.7, "program's_estimate_of_the_k_sum's_error_in_the_conductance_percent": 0.8}, "PBEsol+SOC": {"specific_resistance_fOhm_m2": 0.509, "conductance_per_fOhm_m2": 0.9757, "perfect_crystal's_ballistic_conductance_per_fOhm_m2": 1.94, "percent_of_channels_reflected": 49.7, "program's_estimate_of_the_k_sum's_error_in_the_conductance_percent": 0.9}}, "clean_boundary's_specific_resistance_fOhm_m2": {"r²SCAN": 0.284, "PBEsol": 0.279, "LAK": 0.298, "PBEsol+SOC": 0.328}, "added_resistance_fOhm_m2": {"r²SCAN": 0.188, "PBEsol": 0.186, "LAK": 0.195, "PBEsol+SOC": 0.181}, "added_as_percent_of_the_clean": {"r²SCAN": 66, "PBEsol": 67, "LAK": 65, "PBEsol+SOC": 55}, "agreement": "All 4 methods with a value have it raise the resistance, by 55% to 67%.", "in_r²SCAN": {"guest's_neighbours_within_1.25_times_its_shortest_bonds_A": {"Ir": [2.44, 2.63, 2.64, 2.64, 2.65, 2.65, 2.7, 2.7, 2.77, 2.77, 2.84]}, "widening_over_the_clean_boundary_A": -0.05, "grains'_slide_from_the_start_A": 0.02, "largest_change_in_a_distance_under_3.5_A_from_the_start_A": 0.06, "guest's_Bader_charge_e": 1.13}, "notes_on_the_results": {"doubts": ["In r²SCAN and PBEsol and LAK and PBEsol+SOC this cell or the clean one lacks the second, refined self-consistent run, so their difference is less sure."]}}, {"guests_per_nm2": 8.16, "guests'_spacing_along_their_rows_and_between_those_A": [2.7, 4.5], "doubts": ["Some of these results are doubtful; see the notes after them."], "results": {"r²SCAN": {"specific_resistance_fOhm_m2": 0.733, "conductance_per_fOhm_m2": 0.8172, "perfect_crystal's_ballistic_conductance_per_fOhm_m2": 2.04, "percent_of_channels_reflected": 59.9, "program's_estimate_of_the_k_sum's_error_in_the_conductance_percent": 0.7}, "PBEsol": {"specific_resistance_fOhm_m2": 0.713, "conductance_per_fOhm_m2": 0.8332, "perfect_crystal's_ballistic_conductance_per_fOhm_m2": 2.05, "percent_of_channels_reflected": 59.4, "program's_estimate_of_the_k_sum's_error_in_the_conductance_percent": 0.7}, "LAK": {"specific_resistance_fOhm_m2": 0.77, "conductance_per_fOhm_m2": 0.7882, "perfect_crystal's_ballistic_conductance_per_fOhm_m2": 2.01, "percent_of_channels_reflected": 60.7, "program's_estimate_of_the_k_sum's_error_in_the_conductance_percent": 0.7}, "PBEsol+SOC": {"specific_resistance_fOhm_m2": 0.748, "conductance_per_fOhm_m2": 0.7913, "perfect_crystal's_ballistic_conductance_per_fOhm_m2": 1.94, "percent_of_channels_reflected": 59.2, "program's_estimate_of_the_k_sum's_error_in_the_conductance_percent": 0.8}}, "clean_boundary's_specific_resistance_fOhm_m2": {"r²SCAN": 0.284, "PBEsol": 0.279, "LAK": 0.298, "PBEsol+SOC": 0.328}, "added_resistance_fOhm_m2": {"r²SCAN": 0.449, "PBEsol": 0.434, "LAK": 0.472, "PBEsol+SOC": 0.42}, "added_as_percent_of_the_clean": {"r²SCAN": 158, "PBEsol": 156, "LAK": 158, "PBEsol+SOC": 128}, "agreement": "All 4 methods with a value have it raise the resistance, by 128% to 158%.", "in_r²SCAN": {"guest's_neighbours_within_1.25_times_its_shortest_bonds_A": {"Ir": [2.46, 2.49, 2.49, 2.52, 2.52, 2.58, 2.58, 2.81, 3.08], "Si": [2.72, 2.72]}, "widening_over_the_clean_boundary_A": -0.22, "grains'_slide_from_the_start_A": 0.47, "largest_change_in_a_distance_under_3.5_A_from_the_start_A": 0.25, "guest's_Bader_charge_e": 1.31}, "notes_on_the_results": {"doubts": ["From its start at the searched site the grains slid by 0.5 Å, and neighbours' distances changed by up to 0.2 Å. So the boundary has changed its form, and the added resistance includes that.", "In r²SCAN and PBEsol and LAK and PBEsol+SOC this cell or the clean one lacks the second, refined self-consistent run, so their difference is less sure.", "In the transmission's longer slab r²SCAN leaves a force of 0.10 eV/Å on a relaxed atom."]}}], "the_boundary": {"about": "In r²SCAN, for the clean boundary in the periodic bicrystal. A bond joins atoms within 3.28 Å. An atom is disturbed if its neighbours lie, as a root mean square, over a tenth of the shortest bond from their places in either grain.", "lattice_constants_A": [3.845, 3.845, 3.845], "energy_J_m2": 0.605, "excess_volume_A3_per_A2": 0.13, "repeat's_area_A2": 12.3, "the_boundary's_plane_is": "a mirror", "disturbed_atoms_per_nm2": 24.5, "net_bonds_missing_per_nm2": 8.2, "shortest_distances_A": {"bicrystal": {"Ir–Ir": 2.58}, "bulk": {"Ir–Ir": 2.72}}}, "structure_at_8.16_guests_per_nm2": {"guest's_place_among_the_atoms_between_counted_from_0": 7, "repeat_in_the_plane_A": [[2.7188, 0.0, 0.0], [1.3594, 4.5086, 0.0]], "lower_crystal": {"fills_the_heights_below_A": 2.959, "vectors_A": [[-2.7188, 0.0, 0.0], [1.3594, -4.5086, 0.0], [1.3594, -2.0494, 1.1593]], "atoms_A": [["Ir", 2.039, 3.47, 7.017]]}, "atoms_between_A": [["Ir", 0.679, 0.601, 3.544], ["Ir", 3.398, 3.065, 4.706], ["Ir", 2.039, 1.005, 5.864], ["Ir", 2.039, 3.458, 6.997], ["Ir", 0.679, 1.445, 8.193], ["Ir", 3.398, 3.908, 9.337], ["Ir", 2.039, 1.801, 10.531], ["Si", 2.039, 4.448, 11.461], ["Ir", 3.398, 2.748, 12.724], ["Ir", 0.679, 0.303, 13.891], ["Ir", 2.038, 2.303, 15.03], ["Ir", 3.398, 4.352, 16.218], ["Ir", 0.679, 1.905, 17.364], ["Ir", 2.038, 3.951, 18.513], ["Ir", 2.038, 1.491, 19.683], ["Ir", 3.398, 3.544, 20.841], ["Ir", 0.679, 1.082, 21.994]], "upper_crystal": {"fills_the_heights_above_A": 22.585, "vectors_A": [[2.7188, 0.0, 0.0], [-1.3594, 4.5086, 0.0], [-1.3594, 2.0494, 1.1593]], "atoms_A": [["Ir", 2.038, 3.953, 18.528]]}}, "run_times": ["r²SCAN relaxation between two leads, in our DFT code, 2 runs (29 atoms): 38 to 87 s each on 16 vCPUs (AMD EPYC).", "r²SCAN relaxation of a bicrystal and its third vector, in our DFT code (154 atoms): 784 s on 32 vCPUs (Intel Xeon).", "r²SCAN relaxation of a bicrystal and its third vector, in our DFT code (154 atoms): 13 s on one H200.", "r²SCAN relaxation between two leads, in our DFT code (203 atoms): 38 s on one H100.", "r²SCAN transmission in our DFT code (301 atoms): 610 s on one H100.", "PBEsol transmission in our DFT code (301 atoms): 444 s on one H100.", "LAK transmission in our DFT code (301 atoms): 610 s on one H100.", "PBEsol+SOC transmission in our DFT code, 2 runs (129 to 301 atoms): 451 to 4,195 s each on one H100.", "r²SCAN transmission in our DFT code, 2 runs (43 atoms): 221 to 671 s each on 16 vCPUs (AMD EPYC).", "PBEsol transmission in our DFT code, 2 runs (43 atoms): 133 to 557 s each on 16 vCPUs (AMD EPYC).", "LAK transmission in our DFT code, 2 runs (43 atoms): 226 to 677 s each on 16 vCPUs (AMD EPYC).", "PBEsol+SOC transmission in our DFT code, 2 runs (43 atoms): 1,476 to 3,611 s each on 32 vCPUs (Intel Xeon).", "r²SCAN relaxation of a bicrystal and its third vector, in our DFT code, 4 runs (22 to 66 atoms): 23 to 220 s each on 16 vCPUs (AMD EPYC).", "r²SCAN relaxation between two leads, in our DFT code (87 atoms): 182 s on 32 vCPUs (AMD EPYC).", "r²SCAN transmission in our DFT code (129 atoms): 4,092 s on 32 vCPUs (Intel Xeon).", "PBEsol transmission in our DFT code (129 atoms): 1,689 s on 32 vCPUs (Intel Xeon).", "LAK transmission in our DFT code (129 atoms): 3,522 s on 32 vCPUs (Intel Xeon)."]}